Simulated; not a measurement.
{"formula": "YZrMn4Ge4", "space_group": "P4/mmm", "property": "optical response and colour of a metal", "method": {"name": "r²SCAN", "program": "dft", "known_error": "In our tests on 21 metals, its reflectance near 633 nm missed the measured one by 4 percentage points in the median, but by 19 to 28 in copper, TiN and AuAl₂, and in an earlier test by 38 in VN."}, "notes": ["The spectrum is that of independent particles, without local fields or spin–orbit coupling. The free electrons' damping isn't calculated, but taken as 0.1 eV. The transitions between bands are smeared by 0.1 eV, and their lifetimes, which would smooth peaks and dips, are left out.", "A reflectance is a flat surface's at normal incidence, and the colour is that of its mirror reflection in daylight. They and ε are means over polarisations. The film is free-standing and has that mean ε, and the sunlight is AM1.5G. The sphere is far smaller than the wavelength, and a value for a range is a mean over photon energy. The dip is the lowest clear local minimum from 390 to 750 nm, and its place is only rough.", "These are the figures of the magnetic order that is given, and can change much with that order. The plasma energy and colour can be far off if the moments are false.", "The lowest plasmon is taken as the first energy at which ε₁ rises through zero with an ε₂ under 2, or under 5 if that zero is sharp. The strongest peak of energy loss can lie far higher. Over 8 eV ε₁ often grazes zero, so the plasmon can be many eV wide, and another zero could have counted. Its energy hasn't been tested against measurement.", "The remaining notes are on the crystal's structure and ground state.", "r²SCAN can give a metal moments that are too large, or that the real one lacks, and can choose the wrong order.", "r²SCAN's large moments on Mn made several metals' volumes over 5% too large in our tests."], "structure": {"cell": {"a": 3.956, "c": 11.007}, "sites": [["Y", "1a", 0, 0, 0], ["Zr", "1d", 0.5, 0.5, 0.5], ["Mn", "4i", 0, 0.5, 0.2549], ["Ge", "2g", 0, 0, 0.3903], ["Ge", "2h", 0.5, 0.5, 0.1161]], "relaxed_in": "r²SCAN", "starting_structure": "a calculated one, made by putting other elements into a structure from the Materials Project or the Crystallography Open Database and relaxing it with the learned potential PET-OMat"}, "values": {"unscreened_plasma_energy_of_free_electrons_eV": 2.08, "least_unscreened_plasma_energy_over_polarisations_eV": 1.87, "polarisation_of_plasmon_and_onset": "across c", "lowest_plasmon_eV": 16.58, "interband_onset_eV": null, "reflectance_percent": {"450 nm": 45, "550 nm": 45, "633 nm": 48, "650 nm": 48}, "permittivity_at_633_nm": {"ε1": 6.7, "ε2": 18}, "dip_in_reflectance": {"wavelength_nm": 510, "reflectance_percent": 44}, "interband_ε2": {"0.5 eV": 49, "0.75 eV": 36, "1 eV": 32, "1.25 eV": 20, "1.5 eV": 18, "2 eV": 18, "3 eV": 15, "5 eV": 9.6}, "colour_CIELAB": {"L*": 73, "a*": 2, "b*": 1, "C*": 3}, "sunlight_absorbed_by_an_opaque_piece_percent": 50, "daylight_through_a_10_nm_film_percent": 27, "width_of_hyperbolic_range_eV": 0.0, "absorption_of_a_small_sphere_in_water_um2_per_um3": {"400 to 700 nm": 12, "700 to 1350 nm": 5.7}, "mean_interband_ε2_from_800_to_2500_nm": 30}, "ground_state": {"method": "r²SCAN", "program": "dft", "energy_above_hull_meV_per_atom": 58, "magnetic_order": "antiferromagnetic"}, "notes_on_the_results": {"notes": ["The free electrons' plasma energy is 2.08 eV (2.2 across c and 1.9 along c). The plasmon is given for light polarised across c, where the crystal conducts best. That polarisation's ε₁ first rises through zero at 0.38 eV, but with an ε₂ of 57 that is too damped to count as a plasmon. The lowest zero that is sharp, or has little loss, is the plasmon at 16.58 eV.", "For light polarised across c, the ε₂ of the transitions between bands is already over 1 at 0.3 eV, the lowest energy that is looked at, so no onset is given. A clear window, in which it stays under 1 just above the plasmon, is looked for only where the plasmon lies under 5 eV.", "The absorption of a small sphere of it in water has no strong, clear peak between 0.5 and 5 eV, but rises to 51 μm² per μm³ by 5 eV. The sphere's plasmon needs ε₁ near −3.5 and a small ε₂.", "From 1.07 eV to 1.45 eV, ε₁ is negative for one polarisation and positive for another, and that is the widest of several such stretches. But to count as hyperbolic it has to be larger in size than ε₂ in both, and no such range is 0.05 eV wide. Within that stretch it comes nearest at 1.28 eV, where ε is 8.0 + 16i across c and −4.5 + 27i along c."]}, "run_times": {"this_property": ["r²SCAN single point with independent-particle optics (10 atoms, 648 k-points, 324-point k-mesh for the optics, 152 bands, k·p interpolation between the k-points, spin-polarised): 89 s on 16 vCPUs (AMD EPYC)."]}}